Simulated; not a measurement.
{"formula": "Ca3Ag2Zn", "space_group": "Cmmm", "property": "plasma frequency and Fermi velocity", "method": {"name": "r²SCAN", "program": "The DFT code and BoltzTraP2 26.3.1", "known_error": "In our tests on 28 metals, its plasma frequencies missed the measured ones by 13% in the median and were mostly too high, most of all in the magnets Fe and FeSn, at 1.7 and 2.6 times the measured."}, "notes": ["BoltzTraP2 interpolated the bands from 4332 irreducible k-points. The sums over the Fermi surface are at 300 K, without spin–orbit coupling. The plasma frequency is Drude's, unscreened. All electrons are taken to have one mean free path λ, which isn't calculated. Correlations that make electrons heavier are left out."], "values": {"plasma_frequency_eV": 5.82, "rms_fermi_velocity_1e5_m_per_s": 6.48, "resistivity_times_mean_free_path_1e-16_ohm_m2": 10.5, "lowest_plasma_frequency_eV": 5.6, "highest_plasma_frequency_eV": 6.08, "resistivity_times_mean_free_path_along_best_axis_1e-16_ohm_m2": 9.94, "resistivity_times_mean_free_path_along_worst_axis_1e-16_ohm_m2": 10.9}, "structure": {"cell": {"a": 5.198, "b": 15.623, "c": 3.665}, "sites": [["Ca", "2a", 0, 0, 0], ["Ca", "4i", 0, 0.3343, 0], ["Ag", "4j", 0, 0.1662, 0.5], ["Zn", "2c", 0.5, 0, 0.5]], "relaxed_in": "r²SCAN", "starting_structure": "a calculated one from the Alexandria database"}, "ground_state": {"method": "r²SCAN", "program": "dft", "energy_above_hull_meV_per_atom": 40, "magnetic_order": "none"}, "notes_on_the_results": {"notes": ["The plasma frequency is 6.08 eV along a, 5.76 along b and 5.60 along c, with a root mean square of 5.82. On their own k-mesh, these sums have 0.76 states per eV and atom at the Fermi level.", "The resistivity times λ is 9.94 × 10⁻¹⁶ Ω m² along a, 10.8 along c and 10.9 along b, with a harmonic mean of 10.5."]}, "run_times": {"this_property": ["r²SCAN single point with band energies (6 atoms, 288 k-points, bands at 100 k-points): 17 s on 4 vCPUs (Intel Xeon).", "r²SCAN single point with band energies, 10 runs (6 atoms, 288 k-points): from 8 s to 31 s (both of those: bands at 320 k-points) on 16 vCPUs, summing to 2.6 min.", "BoltzTraP2, band interpolation and Boltzmann transport, 4 runs (6 atoms, 5 bands): from 12 s (224 irreducible k-points) to 20 s (1,519 irreducible k-points) on 4 vCPUs (Intel Xeon), summing to 58 s.", "BoltzTraP2, band interpolation and Boltzmann transport (6 atoms, 5 bands, 4,332 irreducible k-points): 69 s on 32 vCPUs (Intel Xeon).", "Together these used 83 vCPU-minutes."]}}